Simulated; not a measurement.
{"formula": "Cd4BeS5", "space_group": "I-4", "property": "point defect", "of": {"defect": "Li on Be's site"}, "method": {"name": "DD-RSH-CAM supercell at one k-point, with the atoms held where r²SCAN left them after a search in PBEsol, and corrected for its size", "program": "VASP 6.6.1, with our DFT code for the band gap and the permittivities, and pydefect 0.10.1 for the correction", "known_error": "Four deep acceptors' levels were 0.4 to 1.2 eV deeper than measured."}, "notes": ["Charges from +1 to −1 were calculated, in a supercell of 50 atoms whose images lie 10.6 Å apart. There, at one mean-value k-point, away from Γ, VASP relaxed nine defect structures with PBEsol, and then, with r²SCAN, the best at each charge that the defect held. A relaxation stops, often at its first step in the second functional, once it is predicted to gain under 4 meV more in the first or 8 meV in the second, and that gain is counted. One that runs out of steps may have up to 50 meV left. The size correction (after Kumagai and Oba) uses a static permittivity of 9.1.", "This Li has no valence electron left to give once the defect's charge is −1, so at +1 the further holes are on the host's atoms. Only the nearest neighbours are listed, so longer bonds may be left out.", "The remaining notes are on the crystal's structure and ground state.", "The gap in r²SCAN is typically 20 to 30% too narrow, by our tests."], "values": {"host_band_gap_eV": 3.14, "stable_charges": [1, -1], "transition_levels": [{"charges": "+1/-1", "above_valence_band_eV": 0.83, "below_conduction_band_eV": 2.31}]}, "structure": {"cell": {"a": 8.922, "c": 5.691}, "sites": [["Cd", "8g", 0.1045, 0.2902, 0.4999], ["Be", "2a", 0, 0, 0], ["S", "2c", 0, 0.5, 0.25], ["S", "8g", 0.0837, 0.8217, 0.786]], "relaxed_in": "r²SCAN", "starting_structure": "a calculated one, made by putting other elements into a structure from the Materials Project or the Crystallography Open Database and relaxing it with the learned potential PET-OMat"}, "ground_state": {"method": "r²SCAN", "program": "our DFT code", "energy_above_hull_meV_per_atom": 25, "magnetic_order": "none"}, "notes_on_the_results": {"notes": ["VASP then ran DD-RSH-CAM on three of the defect's structures and on the perfect cell, with the atoms held. Those are the states that were stable in r²SCAN or might become so, and the hybrid hasn't tested any other charge. The valence-band top is the perfect cell's highest level, moved by r²SCAN's step from its k-point to the true top, and the gap of 3.1 eV is DD-RSH-CAM's by our DFT code. DD-RSH-CAM's share of exact exchange falls from 100% at short range to 18% at long range, which is the inverse of the crystal's electronic permittivity, and is half way between at 0.4 Å.", "As the Fermi level rises through the gap, the defect's charge goes from +1 to −1. (+1/−1) lies 0.83 eV above the valence-band top and 2.31 eV below the conduction-band bottom. It takes more than one electron at once (negative U), and there the charge 0 lies 0.48 eV higher.", "Counting from the valence-band top, the study from r²SCAN's energies, in HSE06's gap of 2.6 eV, has (+1/−1) at 0.36 eV. That puts (+1/−1) 2.24 eV below HSE06's conduction-band bottom.", "At a charge of −1, it has 4 S at 2.35 Å, where Be had 4 S at 2.14 Å. At a charge of +1, it has 4 S at 2.23 to 2.35 Å, where Be had 4 S at 2.14 Å, and lies 0.4 Å off the site, and 2 S atoms have moved 0.7 to 0.9 Å off their sites, and two S have formed a bond of 2.10 Å."]}, "run_times": {"this_property": ["Our DFT code, r²SCAN DFPT permittivity and Born charges with their ground state (10 atoms, 81 k-points, further k-points of its own for the field's response): 29 s on 16 vCPUs (AMD EPYC).", "Our DFT code, RPA@r²SCAN dielectric matrix at one q-point with its ground state (10 atoms, 3 k-points, 945 empty bands, 150 eV screening cutoff): 23 s on 16 vCPUs (AMD EPYC).", "Our DFT code, DD-RSH-CAM single point (10 atoms, 45 k-points): 37 s on 16 vCPUs (AMD EPYC).", "Our DFT code, r²SCAN single point (10 atoms, 45 k-points): 7 s on 4 vCPUs (Intel Xeon 6975P-C).", "Our DFT code, HSE06 single point (10 atoms, 45 k-points): 35 s on 16 vCPUs (AMD EPYC).", "Our DFT code, r²SCAN single point with band energies (10 atoms, 5×5×5 k-mesh, bands at 4 k-points): 13 s on 4 vCPUs (AMD EPYC).", "Our DFT code, r²SCAN DFPT Γ-point phonons, permittivity and Born charges with their ground state (10 atoms, 81 k-points, further k-points of its own for the field's response): 49 s on 16 vCPUs (AMD EPYC).", "pydefect, finite-size charge corrections, 13 runs: 2 to 3 s each on 4 vCPUs, summing to 31 s.", "Its runs, timed or not, include those on the perfect crystal, and the semilocal search for the defect's structures."]}}